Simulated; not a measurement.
{"material": "A free film of tetragonal (P4₂/nmc) ZrO2 with (101) faces, 5 layers of cations thick, at its crystal's own lattice, with 2 × (O replaced by NH) on each face of the cell", "series": ["A free film of tetragonal (P4₂/nmc) ZrO2 with (101) faces, 5 layers of cations thick, at its crystal's own lattice, with both faces ended alike. What changes is the ending.", "A free film of a compound in the phase tetragonal (P4₂/nmc) with (101) faces, 5 layers of cations thick, at its crystal's own lattice, with 2 × (O replaced by NH) on each face of the cell. What changes is the compound.", "A free film of ZrO2 with faces that come from the fluorite cube's {111}, 5 layers of cations thick, at its crystal's own lattice, with 2 × (O replaced by NH) on each face of the cell. What changes is the phase and its face.", "A free film of tetragonal (P4₂/nmc) ZrO2 with (101) faces, 5 layers of cations thick, at its crystal's own lattice, with n × (O replaced by NH) on each face of the cell. What changes is the number n."], "method": "Plane-wave PAW DFT in VASP 6.6.1, with static nuclei and a 600 eV cutoff, on a neutral periodic film of Zr20O36N4H4 with 14 Å of vacuum and a dipole correction. It was cut from the crystal's r²SCAN+rVV10 structure (indexed on a cell of 3.595, 3.595 and 5.204 Å at 90.0°, 90.0° and 90.0°), with a face of 7.189 × 7.275 Å at 60.4°. Energies are on a 1×2 k-mesh that is shifted off Γ. Levels are on a 2×2 one with Γ, which can miss a band's edge, and so are HSE06's energies, as differences from r²SCAN+rVV10's. One-shot HSE06 is HSE06's energy and levels on r²SCAN+rVV10's orbitals, without self-consistency. There is no vibrational energy, substrate or electrode. The learned potential PET-MAD, with an electrostatic term of ours, relaxed 519 arrangements of a face on 1 cut of the crystal, with the inside held, and then 48 whole films. It also relaxed 2 starts made from the forms that like films take at another thickness or strain, in a smaller cell or in a like compound. With steps from PET-MAD, r²SCAN+rVV10 relaxed 3 structures, and this is the lowest that keeps the phase. The others ended +0.07 and +0.18 eV from it. No larger cell was searched, and no other phase unless this film or a like one fell into it. Every atom was free, with no symmetry. The other functionals' values are single points on that structure and on its crystal's. By our own marks, a film keeps its phase if at most a twentieth of its middle layers' bonds break, as few are new, and as vectors they lie within 0.3 Å of the crystal's on average, and keep 40% of the differences between their lengths. A bond that moves by over 1.2 Å counts as broken.", "known_errors": ["We have no measured energy for this sort of ending.", "The crystals' ionisation energies in HSE06, one-shot or self-consistent, against 9 from photoemission on oxides and GaN: 7% off on average (our mark is 10%), and 3 are too large in size; the changes between them are 71% off (mark 50%), and 24 of 27 go the right way. This missed our marks.", "A search with twice the effort, from another seed, found a lower form, by over 0.02 J/m², in 3 of 34 films with an ending or moved ions that keep their phase. The largest gain was 0.09 J/m², or 8% of their mean surface energy.", "The records give the forms so found, but a film with no such start may have missed as much.", "With hydrogen on the faces, the levels depend on which of several nearly tied arrangements is lowest. In 33 of our first 94 watered films with several forms, those within 0.1 eV of each other differed by over 0.5 eV in the vacuum's step, and by up to 1.9 eV, or 30% of an ionisation energy.", "In PBEsol, Quantum ESPRESSO's energies for each area differ from VASP's by 1.1% on average, in 82 of our bare films.", "On average over the 319 of our bare ZrO2 films that had both, one-shot HSE06 differs from self-consistent HSE06 by 0.2% in the energy for each area, +0.05 eV (+0.6%) in the ionisation energy and +0.12 eV (+2.4%) in the gap."], "thickness_at_the_crystal's_density_nm": 1.48, "r²SCAN+rVV10_phase": "Of the 64 bonds that its middle has as cut, it has broken 0, and it has made 0 new. As vectors they lie 0.03 Å from the crystal's, and have 92% of the differences between their lengths. The coordination there is 6.9. So it keeps its phase.", "energies": {"about": "The film's energy over that of its crystal and the gases, for the area of its two faces, so it's their mean. The cell takes up 4 NH3 and gives off 4 H2O, as free molecules at 0 K.", "surface_energy_J_per_m2": {"r²SCAN+rVV10": 2.182, "r²SCAN": 1.981, "PBEsol": 1.872, "LDA": 2.096, "one-shot HSE06": 1.848, "spread_as_percent_of_the_main_value": 15}, "the_compound's_usual_phase": "monoclinic (P2₁/c)", "the_film's_energy_over_that_phase's_crystal_and_the_gases_meV_per_cation": {"r²SCAN+rVV10": 680.0, "r²SCAN": 641.9, "PBEsol": 610.1, "LDA": 649.5, "one-shot HSE06": 621.2}, "its_own_crystal's_part_of_that_meV_per_cation": {"r²SCAN+rVV10": 60.9, "r²SCAN": 79.8, "PBEsol": 78.7, "LDA": 54.7, "one-shot HSE06": 96.6}, "coverage": "4.40 × (O replaced by NH) per nm²", "energy_of_the_change_from_the_bare_film_eV": {"for": "each (O replaced by NH)", "r²SCAN+rVV10": 1.022, "r²SCAN": 1.053, "PBEsol": 0.967, "LDA": 0.972, "one-shot HSE06": 0.977, "methods_agree_on_the_sign": "yes"}}, "r²SCAN+rVV10_stress": {"about": "The film's stress beyond its crystal's, as the mean of its two faces. It's positive where a face would shrink, and x is along the cell's first axis.", "surface_stress_N_per_m": {"xx": 5.25, "yy": 4.58, "xy": -0.01}}, "levels_eV": {"the_top's_vacuum_over_the_bottom's": {"r²SCAN+rVV10": 0.0, "r²SCAN": 0.0, "PBEsol": 0.0, "LDA": 0.0}, "about_the_edges": "Against the vacuum beside each face. The film's own edges are its last filled and first empty levels, wherever in the film they lie. The crystal's edges are those of the bulk, placed by the mean potential at the middle layers' cations, so they leave out surface states and confinement.", "the_film's_own_edges": {"r²SCAN+rVV10": {"top": {"ionisation_energy": 5.51, "electron_affinity": 2.02}, "bottom": {"ionisation_energy": 5.51, "electron_affinity": 2.02}, "gap": 3.49}, "one-shot HSE06": {"top": {"ionisation_energy": 6.08, "electron_affinity": 1.54}, "bottom": {"ionisation_energy": 6.08, "electron_affinity": 1.54}, "gap": 4.55}}, "the_crystal's_edges": {"r²SCAN+rVV10": {"top": {"ionisation_energy": 6.68, "electron_affinity": 2.09}, "bottom": {"ionisation_energy": 6.68, "electron_affinity": 2.09}, "gap": 4.59}, "one-shot HSE06": {"top": {"ionisation_energy": 7.4, "electron_affinity": 1.61}, "bottom": {"ionisation_energy": 7.4, "electron_affinity": 1.6}, "gap": 5.79}}, "change_in_the_crystal's_ionisation_energy_from_the_bare_film_as_the_faces'_mean": {"r²SCAN+rVV10": -0.9, "one-shot HSE06": -0.9, "methods_agree_on_the_sign": "yes"}}, "r²SCAN+rVV10_structure": {"about": "Coordinations are Hoppe's effective ones, with their weighted bond lengths. An anion's charge is Bader's, with its hydrogens'. A face's anions are those down to 1.2 Å under its outer layer of cations.", "space_group_within_0.05_A": "P2_1/m", "its_cut_leaves_two_like_faces": true, "the_crystal": {"coordination": 6.7, "bond_A": 2.156, "bader_charge_e": 2.69, "anions": ["8 O on 4 cations at 2.23 Å, -1.34 e"]}, "layers_of_cations_from_the_top": {"coordination": [6.2, 7.0, 6.9, 7.0, 6.2], "bond_A": [2.189, 2.164, 2.164, 2.163, 2.189], "bader_charge_e": [2.63, 2.69, 2.69, 2.69, 2.63]}, "spacings_between_them_A": [2.917, 2.949, 2.949, 2.917], "their_changes_from_the_crystal's_percent": [-1.4, -0.3, -0.3, -1.4], "each_face's_anions_and_any_foreign_ones_inside": {"top": ["2 NH on 3 cations at 2.33 Å, -1.24 e", "2 O on 3 cations at 2.21 Å, -1.35 e", "4 O on 4 cations at 2.22 Å, -1.34 e"], "bottom": ["2 NH on 3 cations at 2.33 Å, -1.24 e", "2 O on 3 cations at 2.21 Å, -1.35 e", "4 O on 4 cations at 2.22 Å, -1.34 e"]}, "cell_A": [[7.189, 0.0, 0.0], [3.595, 6.325, 0.0], [0.0, 0.0, 29.9]], "fractional_positions": {"H": "0.9380 0.6248 0.7653; 0.4380 0.6248 0.7653; 0.4855 0.0291 0.2347; 0.9855 0.0291 0.2347", "N": "0.4446 0.6112 0.7312; 0.9446 0.6112 0.7312; 0.4786 0.0429 0.2688; 0.9786 0.0428 0.2688", "O": "0.9664 0.0672 0.7192; 0.4663 0.0672 0.7192; 0.1054 0.2890 0.6746; 0.6054 0.2890 0.6746; 0.6375 0.7255 0.6671; 0.1375 0.7255 0.6671; 0.7761 0.9480 0.6281; 0.2761 0.9480 0.6281; 0.3048 0.3902 0.6190; 0.8048 0.3903 0.6190; 0.4427 0.6146 0.5783; 0.9427 0.6146 0.5783; 0.4743 0.0519 0.5695; 0.9742 0.0519 0.5695; 0.1112 0.2778 0.5295; 0.6112 0.2778 0.5295; 0.1435 0.7131 0.5198; 0.6435 0.7131 0.5198; 0.7796 0.9409 0.4802; 0.2796 0.9409 0.4802; 0.8121 0.3762 0.4705; 0.3121 0.3762 0.4705; 0.9491 0.6021 0.4305; 0.4491 0.6021 0.4305; 0.4803 0.0395 0.4217; 0.9803 0.0395 0.4217; 0.1182 0.2639 0.3810; 0.6182 0.2639 0.3810; 0.6472 0.7061 0.3719; 0.1472 0.7061 0.3719; 0.2857 0.9286 0.3329; 0.7857 0.9286 0.3329; 0.3176 0.3650 0.3254; 0.8176 0.3650 0.3254; 0.4567 0.5869 0.2808; 0.9567 0.5869 0.2808", "Zr": "0.2888 0.9222 0.6973; 0.7888 0.9222 0.6973; 0.7857 0.4284 0.6950; 0.2857 0.4283 0.6950; 0.6256 0.2486 0.5996; 0.1256 0.2486 0.5996; 0.1239 0.7520 0.5977; 0.6239 0.7520 0.5977; 0.9627 0.5746 0.5002; 0.4627 0.5746 0.5002; 0.4604 0.0794 0.4998; 0.9604 0.0794 0.4998; 0.2990 0.9021 0.4023; 0.7990 0.9021 0.4023; 0.7973 0.4055 0.4004; 0.2973 0.4055 0.4004; 0.6372 0.2258 0.3050; 0.1372 0.2258 0.3050; 0.1342 0.7320 0.3027; 0.6342 0.7320 0.3027"}}, "run_times": ["a crystal's r²SCAN+rVV10 relaxation in VASP, with steps from PET-MAD, 2 runs (12 atoms): 274 to 305 s each on 16 vCPUs (AMD EPYC).", "a search of the faces with the learned potential PET-MAD, 5 runs (60 to 64 atoms): 182 to 408 s each on 16 vCPUs (AMD EPYC, Intel Xeon).", "a film's r²SCAN+rVV10 relaxation in VASP, with steps from PET-MAD, 5 runs (60 to 64 atoms): 690 to 1,482 s each on 16 vCPUs (AMD EPYC, Intel Xeon).", "relaxations with the learned potential PET-MAD, 5 runs (60 to 64 atoms): 37 to 81 s each on 8 vCPUs (AMD EPYC, Intel Xeon).", "a film's single points in VASP, in r²SCAN+rVV10, r²SCAN, PBEsol and the LDA, with Bader's charges by critic2, 2 runs (60 to 64 atoms): 1,473 to 2,389 s each on 16 vCPUs (AMD EPYC).", "a film's one-shot HSE06 single point in VASP, after one in r²SCAN+rVV10, 2 runs (60 to 64 atoms): 1,284 to 1,967 s each on 16 vCPUs (AMD EPYC).", "a crystal's single points in VASP, in r²SCAN+rVV10, r²SCAN, PBEsol and the LDA, with Bader's charges by critic2 (12 atoms): 263 s on 8 vCPUs (AMD EPYC).", "a crystal's one-shot HSE06 single point in VASP, after one in r²SCAN+rVV10, 3 runs (12 atoms): 183 to 312 s each on 8 vCPUs (AMD EPYC).", "a crystal's single points in VASP, in r²SCAN+rVV10, r²SCAN, PBEsol and the LDA, with Bader's charges by critic2, 2 runs (12 atoms): 155 to 179 s each on 16 vCPUs (AMD EPYC).", "a molecule's r²SCAN+rVV10 relaxation in VASP, and its single points in the other functionals, 2 runs (3 to 4 atoms): 344 to 457 s each on 16 vCPUs (AMD EPYC, Intel Xeon)."]}